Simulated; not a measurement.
{"formula": "FeNi2Al3", "space_group": "P4/mmm", "property": "relaxed structure and formation energy", "method": {"name": "r²SCAN", "program": "dft", "known_error": "On magnetic metals in our tests, it missed measured formation enthalpies by 0.08 eV per atom and volumes by 2% on average. Its competing phases and elements may have used any of our builds. Put on one zero, their energies agreed within 0.13 meV per atom in nine of ten, but about one magnetic run in fifty ended in another state."}, "notes": ["A learned potential took the relaxation's first steps, and DFT finished it. No distortion of lower symmetry was looked for, except any that an order of spins or orbitals brings, so the crystal may be unstable against one.", "The hull is built from a list of measured and predicted phases of these elements, in the same method. Most of those were relaxed by a learned potential and then loosely by DFT, which in a few left the potential's cell as it was.", "In our tests the cohesive energies of 22 transition metals missed by 0.4 eV per atom on average, and a compound carries its elements' errors in proportion.", "The states at the Fermi level are averaged over about 0.1 eV.", "A label such as Al1 counts that element's sites, in the structure's order.", "The formation energy is relative to ferromagnetic bcc Fe, ferromagnetic fcc Ni and fcc Al.", "Our list of phases has no other structure of this formula, so none was compared.", "r²SCAN puts the magnetic metals Cr, Fe and Co too low in energy beside many of their compounds, so one that has been made can seem unstable, most of all where that element is among its competing phases. In our tests, the formation energies of CoSb, Co₂P, Zr₂Co, HfCo₂, FeGe, FeSi and Cr₃Si lay about 0.1 to 0.2 eV per atom above measured ones, but those of Pt's alloys with Cr or Fe (CrPt₃, FePt, FePt₃ and Fe₃Pt) lay about as far below.", "r²SCAN can give a metal moments that are too large, or that the real one lacks, and can choose the wrong order."], "structure": {"cell": {"a": 2.891, "c": 8.471}, "sites": [["Fe", "1a", 0, 0, 0], ["Ni", "2g", 0, 0, 0.337], ["Al", "1d", 0.5, 0.5, 0.5], ["Al", "2h", 0.5, 0.5, 0.1628]], "relaxed_in": "r²SCAN", "before_relaxation": {"source": "a calculated one from the Alexandria database", "space_group": "P4/mmm", "cell": {"a": 2.92, "c": 8.418}, "sites": [["Fe", "1a", 0, 0, 0], ["Ni", "2g", 0, 0, 0.3359], ["Al", "1d", 0.5, 0.5, 0.5], ["Al", "2h", 0.5, 0.5, 0.1608]]}}, "values": {"formation_energy_eV_per_atom": -0.515, "energy_above_hull_meV_per_atom": 36, "cohesive_energy_eV_per_atom": 4.64, "band_gap_eV": 0.0, "states_at_fermi_level_per_eV_per_atom": 0.38, "unenhanced_sommerfeld_coefficient_mJ_per_K2_per_mol_of_atoms": 0.9, "density_g_per_cm3": 5.96, "volume_Å3_per_atom": 11.8, "magnetic_order": "antiferromagnetic", "kind_of_order_is_decided_in_this_method": true, "net_moment_μB_per_formula_unit": 0.0, "dimensions_of_bonding": 3, "is_polar": false, "nearest_neighbours_Å": {"Fe–Al": 2.47, "Ni–Al": 2.47}, "neighbours": {"Fe": "8 Al at 2.47 Å, 2 Ni at 2.85 Å and 4 Fe at 2.89 Å", "Ni": "8 Al (4 at 2.47 and 4 at 2.52 Å), 5 Ni (1 at 2.76 and 4 at 2.89 Å) and 1 Fe at 2.85 Å", "Al1": "8 Ni at 2.47 Å and 6 Al (2 at 2.86 and 4 at 2.89 Å)", "Al2": "4 Fe at 2.47 Å, 4 Ni at 2.52 Å and 6 Al (1 at 2.76, 1 at 2.86 and 4 at 2.89 Å)"}, "lowest_mixture_of_other_formulas": [{"formula": "Ni3Al4", "space_group": "Ia-3d", "share_of_atoms": 0.583, "formation_energy_eV_per_atom": -0.654, "structure_is_from": "the Materials Project"}, {"formula": "Fe2Al", "space_group": "P-3m1", "share_of_atoms": 0.25, "formation_energy_eV_per_atom": -0.227, "structure_is_from": "Alexandria"}, {"formula": "NiAl", "space_group": "Pm-3m", "share_of_atoms": 0.167, "formation_energy_eV_per_atom": -0.676, "structure_is_from": "the Materials Project"}], "energy_above_that_mixture_meV_per_atom": 36}, "notes_on_the_results": {"notes": ["The relaxed crystal is itself among the listed phases, one from Alexandria."]}, "run_times": {"relaxation_and_ground_state": ["The learned potential PET-OMat, first guess at the structure, which DFT may not use (6 atoms): 7 s on 4 vCPUs (Intel Xeon).", "r²SCAN single point, 23 runs: from 5 s (6 atoms, 600 k-points, light settings) to 24 s (12 atoms, 300 k-points, spin-polarised, light settings) on 4 vCPUs (AMD EPYC), summing to 4.3 min.", "r²SCAN single point, 8 runs (spin-polarised): from 10 s (12 atoms, 576 k-points) to 28 s (24 atoms, 192 k-points, light settings) on 16 vCPUs (AMD EPYC), summing to 2.0 min.", "r²SCAN relaxation (6 atoms, 486 k-points, 5 steps): 10 s on 4 vCPUs (AMD EPYC).", "r²SCAN relaxation, 3 runs (spin-polarised): from 11 s (12 atoms, 294 k-points, 5 steps) to 14 s (6 atoms, 512 k-points, 11 steps) on 16 vCPUs (AMD EPYC), summing to 36 s.", "r²SCAN relaxation (6 atoms, 432 k-points, spin-polarised, 16 steps): 3.9 min on 4 vCPUs (AMD EPYC).", "r²SCAN single point (6 atoms, 1,176 k-points, spin-polarised): 30 s on 4 vCPUs (AMD EPYC).", "r²SCAN single point with band energies (12 atoms, 576 k-points, bands at 160 k-points, spin-polarised): 22 s on 16 vCPUs (AMD EPYC).", "Together these used 84 vCPU-minutes."]}}